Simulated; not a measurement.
{"formula": "Rb3CuPd2F9", "space_group": "C2/m", "property": "magnetic ground state among collinear orders", "method": {"name": "r²SCAN+U (U = 3 eV on Cu)", "program": "dft", "known_error": "It can choose the wrong order, or give one to a crystal that really has none, and on three antiferromagnets of divalent Cu in our tests, r²SCAN with a U made the strongest coupling 1.3 to 1.9 times the measured one. Its competing phases and elements may have used any of our builds. Put on one zero, their energies agreed within 0.13 meV per atom in nine of ten, but about one magnetic run in fifty ended in another state."}, "notes": ["The moments are spins alone, and a site's is that within a sphere whose radius is about 0.4 of its atom's shortest bond.", "A label such as F3 counts that element's sites, in the structure's order.", "Where Cu is beyond divalent, the gap and the moments can be false: r²SCAN with a U gave both to LaCuO₃, whose films are paramagnetic metals (Wang et al., arXiv:2504.07369, 2025).", "With a U, an order of the d orbitals can distort a crystal far more than it really does."], "caution": "Some of these results are doubtful; see the notes after them.", "structure": {"cell": {"a": 10.528, "b": 5.899, "c": 7.343, "beta": 92.18}, "sites": [["Rb", "2a", 0, 0, 0], ["Rb", "4i", 0.3305, 0, 0.6653], ["Cu", "2c", 0, 0, 0.5], ["Pd", "4i", 0.338, 0, 0.1729], ["F", "2b", 0, 0.5, 0], ["F", "4e", 0.25, 0.25, 0], ["F", "4i", 0.1744, 0, 0.3351], ["F", "8j", 0.0737, 0.2333, 0.6571]], "relaxed_in": "r²SCAN+U (U = 3 eV on Cu)", "starting_structure": "a calculated one from the Alexandria database"}, "values": {"magnetic_order": "antiferromagnetic", "kind_of_order_is_decided_in_this_method": true, "net_moment_μB_per_formula_unit": 0.0, "site_moments_μB": {"Cu": [0.73, -0.73], "Pd": [1.26, -1.26], "F3": [0.08, -0.08]}, "list_of_orders": [{"order": "the ground state's order (spins opposed in all of the Cu–Pd pairs at 4.12 Å, all of the Pd–Pd pairs at 4.32 Å and all of the Cu–Pd pairs at 4.37 Å)", "energy_meV_per_magnetic_atom": -127}, {"order": "spins opposed in all of the Cu–Pd pairs at 4.12 Å, all of the Pd–Pd pairs at 4.32 Å and none of the Cu–Pd pairs at 4.37 Å", "energy_meV_per_magnetic_atom": -105}, {"order": "spins opposed in half of the Cu–Pd pairs at 4.12 Å, all of the Pd–Pd pairs at 4.32 Å and half of the Cu–Pd pairs at 4.37 Å", "energy_meV_per_magnetic_atom": -94}, {"order": "Cu opposed to Pd (spins opposed in all of the Cu–Pd pairs at 4.12 Å, none of the Pd–Pd pairs at 4.32 Å and all of the Cu–Pd pairs at 4.37 Å)", "energy_meV_per_magnetic_atom": 0}]}, "ground_state": {"method": "r²SCAN+U", "program": "dft", "energy_above_hull_meV_per_atom": 10}, "notes_on_the_results": {"notes": ["By their coarse meshes of k-points, the list's energies can be several meV off.", "The crystal's relaxation began in space group P-3m1 with 15 atoms in the primitive cell, and didn't keep that symmetry.", "Spins are opposed in all of the Cu–Pd pairs at 4.13 Å and in all of the Pd–Pd pairs at 4.27 Å. The spins form alternating (001) layers, 2.5 Å apart. The pairs that F bridges at over 140° are Cu–F–Pd at 4.13 Å (178°) and 4.37 Å (179°), all opposed; and Pd–F–Pd at 4.27 Å (180°) and 4.33 Å (180°), all opposed.", "This is the lowest state found from 14 collinear starts. The list's distances and energies, per Cu or Pd atom, are from rougher runs with fewer k-points, on the structure relaxed from parallel spins. With the two compared states relaxed and with the full k-points, this state lies 134 meV per Cu or Pd atom below the state that parallel spins led to. Some spins of a parallel start turned over by themselves, so there is no relaxed parallel state to compare with. The list leaves out further states, from −52 up.", "The electrons with a U may settle in several states, and this is the lowest that a search found in this cell. The orbitals with a U have less symmetry than the starting structure, and the atoms were free to follow. A run that starts from free atoms' orbitals, with high parallel spins, ends instead in a metal. That lies 16 meV per atom above the lowest state that a search of the orbitals finds, with both on a starting guess that a learned potential had relaxed and DFT hadn't.", "The crystal has moments on Pd, which has no U, and in our tests on such compounds the gap in r²SCAN+U was typically a third of HSE06's."]}}